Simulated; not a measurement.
{"formula": "AgMgGaSe3", "space_group": "Cm", "property": "point defect", "of": {"defect": "Al on Mg's site"}, "method": {"name": "DD-RSH-CAM supercell at one k-point, with the atoms held where r²SCAN+rVV10 left them after a search in PBEsol, and corrected for its size", "program": "VASP 6.6.1, with our DFT code for the band gap and the permittivities, and pydefect 0.10.1 for the correction", "known_error": "Seventeen donors' levels were 0.19 eV from measured ones on average, but the six deeper than 0.1 eV were 0.4 off and the worst 1.7."}, "notes": ["Charges from +1 to −3 were calculated, in a supercell of 48 atoms whose images lie 10.1 Å apart. There, at one mean-value k-point, away from Γ, VASP relaxed 22 defect structures with PBEsol, and then, with r²SCAN+rVV10, the best at each charge that the defect held. A relaxation stops, often at its first step in the second functional, once it is predicted to gain under 4 meV more in the first or 8 meV in the second, and that gain is counted. One that runs out of steps may have up to 50 meV left. The size correction (after Kumagai and Oba) uses a static permittivity of 8.3 to 9.9 by axis.", "Only the nearest neighbours are listed, so longer bonds may be left out.", "A shallow level's depth isn't the hybrid's own, since the model takes its mass and permittivity from the study in r²SCAN.", "The remaining notes are on the crystal's structure and ground state.", "r²SCAN+rVV10 puts Cu's and Ag's filled d levels too high, so such a compound's gap is typically 0.6 to 1.1 eV too narrow, and can close."], "caution": "Some of these results are doubtful; see the notes after them.", "values": {"host_band_gap_eV": 1.86, "stable_charges": [1, 0], "transition_levels": [{"charges": "+1/0", "above_valence_band_eV": 1.83, "below_conduction_band_eV": 0.03, "kind": "shallow donor"}]}, "structure": {"cell": {"a": 13.7, "b": 4.051, "c": 6.013, "beta": 115.65}, "sites": [["Ag", "2a", 0, 0, 0], ["Mg", "2a", 0.3271, 0, 0.3167], ["Ga", "2a", 0.6588, 0, 0.6695], ["Se", "2a", 0.1665, 0, 0.4377], ["Se", "2a", 0.4977, 0, 0.7179], ["Se", "2a", 0.8182, 0, 0.0538]], "relaxed_in": "r²SCAN+rVV10", "starting_structure": "a calculated one, made by putting other elements into a structure from the Materials Project or the Crystallography Open Database and relaxing it with the learned potential PET-OMat"}, "ground_state": {"method": "r²SCAN+rVV10", "program": "our DFT code", "energy_above_hull_meV_per_atom": 37, "magnetic_order": "none"}, "notes_on_the_results": {"notes": ["VASP then ran DD-RSH-CAM on five of the defect's structures and on the perfect cell, with the atoms held. Those are the states that were stable in r²SCAN or might become so, and the hybrid hasn't tested any other charge. The valence-band top is the perfect cell's highest level, moved by r²SCAN's step from its k-point to the true top, and the gap of 1.9 eV is DD-RSH-CAM's by our DFT code. DD-RSH-CAM's share of exact exchange falls from 100% at short range to 16% at long range, which is the inverse of the crystal's electronic permittivity, and is half way between at 0.4 Å.", "As the Fermi level rises through the gap, the defect's charge goes from +1 to 0. (+1/0) is shallow: no deeper state of its electron was found, and a hydrogen-like model with a calculated band mass of 0.16 free-electron masses binds it by roughly 0.028 eV. No negative state was found to be stable in the gap (though the crossing (+1/−1) lies only 0.41 eV inside the conduction band).", "Counting from the valence-band top, the study from r²SCAN+rVV10's energies, in HSE06's gap of 1.3 eV, has (+1/0) shallow, about 0.028 eV from the conduction-band bottom by a hydrogen-like model.", "At a charge of +1, it has 4 Se at 2.40 to 2.46 Å, where Mg had 4 Se at 2.53 to 2.60 Å.", "At a charge of −3 at least one starting structure didn't settle, or rearranged the whole cell, and is left out."]}, "run_times": {"this_property": ["Our DFT code, r²SCAN DFPT permittivity and Born charges with their ground state (6 atoms, 144 k-points, further k-points of its own for the field's response): 74 s on 4 vCPUs (AMD EPYC).", "Our DFT code, RPA@r²SCAN dielectric matrix at one q-point with its ground state (6 atoms, 6 k-points, 627 empty bands, 150 eV screening cutoff): 20 s on 16 vCPUs (AMD EPYC).", "Our DFT code, DD-RSH-CAM single point (6 atoms, 135 k-points): 1.8 min on 16 vCPUs (Intel Xeon 6975P-C).", "Our DFT code, DD-RSH-CAM's screened stand-in single point with band energies (6 atoms, 135 k-points, bands at 1 k-point): 2.1 min on 16 vCPUs (AMD EPYC).", "Our DFT code, r²SCAN single point, 2 runs (6 atoms): 11 s (64 k-points) and 38 s (243 k-points) on 4 vCPUs (Intel Xeon).", "Our DFT code, r²SCAN single point with band energies, 3 runs (6 atoms): from 9 s (135 k-points, bands at 4 k-points) to 66 s (144 k-points, bands at 283 k-points) on 4 vCPUs, summing to 85 s.", "Our DFT code, HSE06 single point with band energies (6 atoms, 135 k-points, bands at 2 k-points): 62 s on 16 vCPUs (AMD EPYC).", "Our DFT code, r²SCAN DFPT Γ-point phonons, permittivity and Born charges with their ground state (6 atoms, 144 k-points, further k-points of its own for the field's response): 1.7 min on 4 vCPUs (AMD EPYC 9R45).", "pydefect, finite-size charge corrections, 33 runs: 2 to 3 s each on 4 vCPUs, summing to 76 s.", "Its runs, timed or not, include those on the perfect crystal, and the semilocal search for the defect's structures."]}}